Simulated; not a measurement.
{"formula": "Ca2LaNi6Zn9", "space_group": "P6/mmm", "property": "optical response and colour of a metal", "method": {"name": "r²SCAN", "program": "dft", "known_error": "In our tests on 21 metals, its reflectance near 633 nm missed the measured one by 4 percentage points in the median, but by 19 to 28 in copper, TiN and AuAl₂, and in an earlier test by 38 in VN."}, "notes": ["The spectrum is that of independent particles, without local fields or spin–orbit coupling. The free electrons' damping isn't calculated, but taken as 0.1 eV. The transitions between bands are smeared by 0.1 eV, and their lifetimes, which would smooth peaks and dips, are left out.", "A reflectance is a flat surface's at normal incidence, and the colour is that of its mirror reflection in daylight. They and ε are means over polarisations. The film is free-standing and has that mean ε, and the sunlight is AM1.5G. The sphere is far smaller than the wavelength, and a value for a range is a mean over photon energy. The dip is the lowest clear local minimum from 390 to 750 nm, and its place is only rough.", "r²SCAN misplaces the f levels of La, so the transitions from or to them are unreliable.", "The lowest plasmon is taken as the first energy at which ε₁ rises through zero with an ε₂ under 2, or under 5 if that zero is sharp. The strongest peak of energy loss can lie far higher. Over 8 eV ε₁ often grazes zero, so the plasmon can be many eV wide, and another zero could have counted. Its energy hasn't been tested against measurement."], "structure": {"cell": {"a": 8.858, "c": 4.122}, "sites": [["Ca", "2c", "1/3", "2/3", 0], ["La", "1b", 0, 0, 0.5], ["Ni", "6m", 0.1803, 0.3606, 0.5], ["Zn", "3g", 0.5, 0, 0.5], ["Zn", "6j", 0.2981, 0, 0]], "relaxed_in": "r²SCAN", "starting_structure": "a guess, made by putting other elements into another crystal's structure, and relaxing or resizing it with learned potentials"}, "values": {"unscreened_plasma_energy_of_free_electrons_eV": 4.24, "least_unscreened_plasma_energy_over_polarisations_eV": 3.3, "polarisation_of_plasmon_and_onset": "along c", "lowest_plasmon_eV": 12.35, "interband_onset_eV": null, "reflectance_percent": {"450 nm": 48, "550 nm": 56, "633 nm": 57, "650 nm": 58}, "permittivity_at_633_nm": {"ε1": -3.7, "ε2": 17}, "dip_in_reflectance": {"wavelength_nm": 440, "reflectance_percent": 47}, "interband_ε2": {"0.5 eV": 83, "0.75 eV": 45, "1 eV": 29, "1.25 eV": 21, "1.5 eV": 17, "2 eV": 17, "3 eV": 12, "5 eV": 5.5}, "plasmonic_quality_−ε1/ε2_at_633_nm": 0.21, "colour_CIELAB": {"L*": 80, "a*": -4, "b*": 6, "C*": 7}, "sunlight_absorbed_by_an_opaque_piece_percent": 37, "daylight_through_a_10_nm_film_percent": 26, "width_of_hyperbolic_range_eV": 0.0, "absorption_of_a_small_sphere_in_water_um2_per_um3": {"400 to 700 nm": 20, "700 to 1350 nm": 5.7}, "mean_interband_ε2_from_800_to_2500_nm": 34}, "ground_state": {"method": "r²SCAN", "program": "dft", "energy_above_hull_meV_per_atom": 0, "magnetic_order": "none"}, "notes_on_the_results": {"notes": ["The free electrons' plasma energy is 4.24 eV (3.3 across c and 5.7 along c). The plasmon is given for light polarised along c, where the crystal conducts best. That polarisation's ε₁ first rises through zero at 6.79 eV, but with an ε₂ of 2.9 that is too damped to count as a plasmon. With such a loss a zero counts only if its width is under a fifth of its energy, and this one's width is 1.87 eV. The lowest zero that is sharp, or has little loss, is the plasmon at 12.35 eV.", "For light polarised along c, the ε₂ of the transitions between bands is already over 1 at 0.3 eV, the lowest energy that is looked at, so no onset is given. A clear window, in which it stays under 1 just above the plasmon, is looked for only where the plasmon lies under 5 eV.", "The absorption of a small sphere of it in water has no strong, clear peak between 0.5 and 5 eV, but rises to 93 μm² per μm³ by 5 eV. The sphere's plasmon needs ε₁ near −3.5 and a small ε₂.", "From 6.80 eV to 7.46 eV, ε₁ is negative for one polarisation and positive for another. But to count as hyperbolic it has to be larger in size than ε₂ in both, and no such range is 0.05 eV wide. Within that stretch it comes nearest at 7.36 eV, where ε is −0.77 + 3.6i across c and 0.30 + 4.0i along c."]}, "run_times": {"this_property": ["r²SCAN single point with independent-particle optics (18 atoms, 275 k-points, 264 bands, k·p interpolation between the k-points): 3.5 min on 4 vCPUs (AMD EPYC)."]}}